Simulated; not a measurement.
{"formula": "C2H12N2O16S3U2", "space_group": "P1", "property": "effective masses", "method": {"name": "r²SCAN+rVV10 without spin–orbit coupling or phonons, as the bare bands' conductivity masses, averaged over each edge's carriers at 300 K", "program": "The DFT code and BoltzTraP2 26.3.1"}, "notes": ["A carrier's mass is the harmonic mean over directions.", "The distance to the next band is the least at one k-point, among the states within 0.1 eV of the edge.", "A density-of-states mass gives the effective density of states at 300 K, and can lie under the conductivity mass where a band isn't parabolic.", "Values are capped at 50 mₑ. A heavier mass is only rough, and the interpolation's noise can make it far too light.", "In reality an actinide's 5f bands are much changed by spin–orbit coupling and by correlation, which are left out, so the figures for any edge that is made of them are only a rough guide.", "Coordinates of k are in the reciprocal axes of the conventional cell.", "The remaining notes are on the crystal's structure and ground state.", "Where empty 5f levels set the gap, that in r²SCAN+rVV10 can be far narrower than a hybrid functional's, and we haven't tested it against measurement.", "With spin–orbit coupling a gap in r²SCAN+rVV10 is usually too narrow, so it needn't be nearer the real one than the gap without."], "caution": "Some of these results are doubtful; see the notes after them.", "values": {"electron_mass_mₑ": "over 50", "electron_masses_by_direction_mₑ": {"at 4° from c": "over 50", "at 4° from the normal to the ac plane": "over 50", "normal to the bc plane": "over 50"}, "electron_mass_within_layers_mₑ": "over 50", "electron_density_of_states_mass_mₑ": 28, "effective_density_of_conduction_states_at_300_K_per_cm3": 3.8e+21, "conduction_bottom_at": "zone-boundary point k = (0.5, 0, 0.5)", "distance_to_the_next_conduction_band_eV": 0.01, "hole_mass_mₑ": 47, "hole_masses_by_direction_mₑ": {"at 17° from c": 28, "at 17° from the normal to the bc plane": "over 50", "at 2° from b": "over 50"}, "hole_mass_within_layers_mₑ": 45, "hole_density_of_states_mass_mₑ": 11, "effective_density_of_valence_states_at_300_K_per_cm3": 9.5e+20, "valence_top_at": "zone-boundary point k = (0.5, 0, 0)", "distance_to_the_next_valence_band_eV": 0.03}, "structure": {"cell": {"a": 8.387, "b": 9.733, "c": 9.781, "alpha": 89.81, "beta": 83.88, "gamma": 90.26}, "sites": [["N", "1a", -0.0018, -0.0065, 0.0011], ["N", "1a", 0.0045, 0.6143, 0.4359], ["N", "1a", 0.1452, 0.1466, 0.4362], ["N", "1a", 0.9621, 0.4901, 0.9586], ["H", "1a", 0.0294, 0.6498, 0.0844], ["H", "1a", 0.0094, 0.7141, 0.6266], ["H", "1a", 0.0243, 0.1618, 0.438], ["H", "1a", 0.0221, 0.1866, 0.0928], ["H", "1a", 0.0572, 0.9347, 0.924], ["H", "1a", 0.071, 0.5435, 0.3767], ["H", "1a", 0.0803, 0.1806, 0.9114], ["H", "1a", 0.0753, 0.479, 0.91], ["H", "1a", 0.1151, 0.5553, 0.6098], ["H", "1a", 0.1319, 0.0233, 0.6142], ["H", "1a", 0.1456, 0.2039, 0.6431], ["H", "1a", 0.1775, 0.0636, 0.3751], ["H", "1a", 0.1977, 0.7051, 0.5241], ["H", "1a", 0.206, 0.1079, 0.0272], ["H", "1a", 0.2019, 0.2332, 0.3936], ["H", "1a", 0.3174, 0.111, 0.5732], ["H", "1a", 0.8185, 0.6347, 0.072], ["H", "1a", 0.8816, 0.0069, 0.9801], ["H", "1a", 0.8934, 0.5722, 0.464], ["H", "1a", 0.8843, 0.4671, 0.8873], ["H", "1a", 0.9468, 0.703, 0.9317], ["H", "1a", 0.9455, 0.4201, 0.0372], ["H", "1a", 0.9871, 0.6996, 0.3768], ["H", "1a", 0.9933, 0.94, 0.0924], ["U", "1a", 0.4353, 0.8255, 0.2266], ["U", "1a", 0.4362, 0.4274, 0.8431], ["U", "1a", 0.689, 0.311, 0.3107], ["U", "1a", 0.6919, 0.9314, 0.7083], ["C", "1a", 0.0826, 0.1272, 0.009], ["C", "1a", 0.0878, 0.6502, 0.5584], ["C", "1a", 0.1881, 0.1192, 0.5773], ["C", "1a", 0.9373, 0.63, 0.0166], ["S", "1a", 0.3243, 0.7822, 0.8846], ["S", "1a", 0.328, 0.4689, 0.2059], ["S", "1a", 0.5656, 0.622, 0.5225], ["S", "1a", 0.5678, 0.1256, 0.0231], ["S", "1a", 0.7895, 0.286, 0.6556], ["S", "1a", 0.805, 0.9574, 0.3458], ["O", "1a", 0.2184, 0.8531, 0.8007], ["O", "1a", 0.2274, 0.4029, 0.3182], ["O", "1a", 0.2552, 0.3626, 0.7877], ["O", "1a", 0.264, 0.8953, 0.3267], ["O", "1a", 0.2901, 0.6181, 0.2071], ["O", "1a", 0.2888, 0.6319, 0.8902], ["O", "1a", 0.2945, 0.4109, 0.0716], ["O", "1a", 0.2988, 0.8372, 0.0277], ["O", "1a", 0.4584, 0.5592, 0.6343], ["O", "1a", 0.4637, 0.0586, 0.1355], ["O", "1a", 0.4663, 0.6872, 0.4258], ["O", "1a", 0.469, 0.1972, 0.9298], ["O", "1a", 0.4967, 0.7979, 0.8335], ["O", "1a", 0.502, 0.4527, 0.2191], ["O", "1a", 0.5195, 0.225, 0.3924], ["O", "1a", 0.5304, 0.0151, 0.6437], ["O", "1a", 0.5996, 0.7554, 0.1237], ["O", "1a", 0.6093, 0.4951, 0.9073], ["O", "1a", 0.6148, 0.3136, 0.6808], ["O", "1a", 0.631, 0.9287, 0.3486], ["O", "1a", 0.676, 0.2252, 0.0817], ["O", "1a", 0.6742, 0.7228, 0.5773], ["O", "1a", 0.6668, 0.0203, 0.9455], ["O", "1a", 0.6697, 0.5162, 0.45], ["O", "1a", 0.8227, 0.1499, 0.716], ["O", "1a", 0.8314, 0.2756, 0.5031], ["O", "1a", 0.8371, 0.097, 0.2847], ["O", "1a", 0.8475, 0.9598, 0.4898], ["O", "1a", 0.8598, 0.8532, 0.7725], ["O", "1a", 0.8646, 0.3944, 0.2287], ["O", "1a", 0.8859, 0.3927, 0.7091], ["O", "1a", 0.9033, 0.8565, 0.2659]], "relaxed_in": "r²SCAN+rVV10", "starting_structure": "a calculated one from the Materials Project"}, "ground_state": {"method": "r²SCAN+rVV10", "program": "dft", "energy_above_hull_meV_per_atom": 64, "magnetic_order": "none"}, "notes_on_the_results": {"notes": ["The conduction band comes within 0.02 eV of its bottom at the zone-boundary point k = (0.5, 0, 0) too.", "Electrons, whose edge lies at the zone-boundary point k = (0.5, 0, 0.5): 4900 mₑ at 4° from c, 10000 at 4° from the normal to the ac plane and over 100000 normal to the bc plane, with a harmonic mean of 9700. Within the layers the mass runs from 4900 mₑ at 4° from c to 10000 at 4° from the normal to the ac plane, with a harmonic mean of 6700. Their band comes within 0.02 eV of that edge at the zone-boundary point k = (0.5, 0, 0), where the gap counts as direct. Their density-of-states mass, with all bands and valleys, is 28.2 mₑ. At the edge's own wavevector, the next band lies 0.02 eV higher. Among the states within 0.1 eV of the edge, that vertical distance falls to about 0.01 eV.", "Holes, whose edge lies at the zone-boundary point k = (0.5, 0, 0): 28.0 mₑ at 17° from c, 54 at 17° from the normal to the bc plane and 100 at 2° from b, with a harmonic mean of 46.7. Within the layers the mass runs from 29.2 mₑ at 2° from c to 100 at 2° from b, with a harmonic mean of 45.3, or 36.8 with the heavier counted as 50. Their density-of-states mass, with all bands and valleys, is 11.3 mₑ. At the edge's own wavevector, the next band lies 0.10 eV lower. Among the states within 0.1 eV of the edge, that vertical distance falls to about 0.03 eV.", "The remaining notes are on the crystal's structure and ground state.", "The ground state's band edges weren't searched for again with spin–orbit coupling, so its gap with that may be too wide."], "on_the_method": {"known_error": "We have no test on bands as narrow as its electrons' and holes', whose masses depend strongly on the functional, and whose real carriers often hop as small polarons."}}, "run_times": {"this_property": ["r²SCAN+rVV10 single point with band energies, 4 runs (74 atoms, 12 k-points): from 40 s (bands at 37 k-points) to 6.2 min (bands at 320 k-points) on 16 vCPUs (AMD EPYC), summing to 13 min.", "BoltzTraP2, band interpolation and Boltzmann transport (74 atoms, 28 bands, 51 irreducible k-points): 6 s on 4 vCPUs (AMD EPYC).", "Together these used 3.6 vCPU-hours."]}}